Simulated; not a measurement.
{"formula": "TaPd8Zn2", "space_group": "C2/m", "property": "orbital make-up of the electronic states", "method": {"name": "r²SCAN, with Löwdin's projections of the states", "program": "our DFT code", "known_error": "In our tests on 61 crystals, our DFT code and VASP agreed within 0.05 eV on a centre and 1 point on a share nine times in ten, but another choice of orbitals often changes a share by 10 to 60% of itself, and typically moves a centre by 0.1 eV, or by 0.3 for an early metal's d and 0.7 for a metal's p."}, "notes": ["Our DFT code projects the states on free atoms' orbitals, made orthogonal by Löwdin's method, and our own script averages over energy, so counts and shares are approximate.", "A shell's centre is the mean energy of the middle 80% of its filled states, over all its element's atoms, and its marks are the means around their 10% and 90% points. Its count includes its share of the bonds, so a formally empty shell has one too.", "In our tests against measurement (in arXiv:1505.05245 and arXiv:2007.11150), r²SCAN put the d states of Zn and Cd 1.6 to 3.2 eV too high.", "Energies are from the Fermi level, and states are counted down to −12 eV, or −17 for Ta 5d and Zn 3d. A shell may have gaps between its marks, so its centre is a mean and needn't be a level. Weight in a distant band can pull a mark far out, and the centre too.", "Densities of states are of both spins, and are converged to about 5%, except beside narrow peaks and in dips. Those at the Fermi level are averaged over about 0.1 eV, so beside a steep edge they take in its tail.", "The rest of the states lies in shells that aren't named, such as most elements' outer s, or in no orbital, as between the atoms. Most metals' empty p shells aren't projected on, so their neighbours' counts and shares take in part of that weight.", "These states are calculated without spin–orbit coupling, which would split Ta 5d."], "values": {"filled_shells": {"Ta 5d": {"electrons_per_atom": 3.6, "centre_eV": -3.42, "lower_mark_eV": -5.2, "upper_mark_eV": -0.6}, "Pd 4d": {"electrons_per_atom": 9.4, "centre_eV": -3.05, "lower_mark_eV": -5.1, "upper_mark_eV": -1.1}, "Zn 3d": {"electrons_per_atom": 10.0, "centre_eV": -7.24, "lower_mark_eV": -7.4, "upper_mark_eV": -6.5}}, "states_at_the_fermi_level_per_eV_per_atom": 0.54, "mean_states_per_eV_per_atom_in_ranges_from_the_fermi_level": {"−1.5 to 0 eV": 0.87, "−0.3 to 0 eV": 0.49, "0 to 0.3 eV": 0.47, "0 to 1.5 eV": 0.41}, "shares_at_the_fermi_level_percent": {"Pd 4d": 44, "Ta 5d": 20, "the rest": 36}, "states_at_the_fermi_level_per_eV_per_atom_of_its_element": {"Ta 5d": 1.17, "Pd 4d": 0.33, "Zn 3d": 0.011}}, "structure": {"cell": {"a": 13.853, "b": 3.984, "c": 6.189, "beta": 107.77}, "sites": [["Ta", "2a", 0, 0, 0], ["Pd", "4i", 0.0989, 0, 0.4559], ["Pd", "4i", 0.1804, 0, 0.9238], ["Pd", "4i", 0.3596, 0, 0.8088], ["Pd", "4i", 0.4571, 0, 0.27], ["Zn", "4i", 0.2792, 0, 0.355]], "relaxed_in": "r²SCAN", "starting_structure": "a calculated one from the Alexandria database"}, "ground_state": {"method": "r²SCAN", "program": "our DFT code", "energy_above_hull_meV_per_atom": 65, "magnetic_order": "none"}, "notes_on_the_results": {"notes": ["Within 1.5 eV of the Fermi level the density of states, per eV and atom and averaged over about 0.1 eV, is highest (1.50) at the lower end of that range. Within 1.5 eV of the Fermi level it is lowest (0.31) at +1.20 eV."]}, "run_times": {"this_property": ["Our DFT code, r²SCAN single point with density of states (11 atoms, 486 k-points, 3,179-point k-mesh for the density of states): 66 s on 16 vCPUs (AMD EPYC)."]}}